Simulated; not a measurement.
{"formula": "SrPdAuAl2", "space_group": "P4/nmm", "property": "optical response and colour of a metal", "method": {"name": "r²SCAN", "program": "dft", "known_error": "In our tests on 21 metals, its reflectance near 633 nm missed the measured one by 4 percentage points in the median, but by 19 to 28 in copper, TiN and AuAl₂, and in an earlier test by 38 in VN."}, "notes": ["The spectrum is that of independent particles, without local fields or spin–orbit coupling. The free electrons' damping isn't calculated, but taken as 0.1 eV. The transitions between bands are smeared by 0.1 eV, and their lifetimes, which would smooth peaks and dips, are left out.", "A reflectance is a flat surface's at normal incidence, and the colour is that of its mirror reflection in daylight. They and ε are means over polarisations. The film is free-standing and has that mean ε, and the sunlight is AM1.5G. The sphere is far smaller than the wavelength, and a value for a range is a mean over photon energy.", "r²SCAN puts the filled d bands of Au too high, so any transitions from them begin too low, in a true metal by some tenths of an eV.", "The lowest plasmon is taken as the first energy at which ε₁ rises through zero with an ε₂ under 2, or under 5 if that zero is sharp. The strongest peak of energy loss can lie far higher. Over 8 eV ε₁ often grazes zero, so the plasmon can be many eV wide, and another zero could have counted. Its energy hasn't been tested against measurement."], "structure": {"origin_choice": 2, "cell": {"a": 4.518, "c": 10.171}, "sites": [["Sr", "2c", 0.25, 0.25, 0.2479], ["Pd", "2c", 0.25, 0.25, 0.6208], ["Au", "2a", 0.75, 0.25, 0], ["Al", "2b", 0.75, 0.25, 0.5], ["Al", "2c", 0.25, 0.25, 0.8697]], "relaxed_in": "r²SCAN", "starting_structure": "a calculated one from the Open Quantum Materials Database"}, "values": {"unscreened_plasma_energy_of_free_electrons_eV": 5.11, "least_unscreened_plasma_energy_over_polarisations_eV": 4.23, "polarisation_of_plasmon_and_onset": "across c", "lowest_plasmon_eV": 11.49, "interband_onset_eV": null, "reflectance_percent": {"450 nm": 68, "550 nm": 74, "633 nm": 74, "650 nm": 74}, "permittivity_at_633_nm": {"ε1": -14, "ε2": 12}, "interband_ε2": {"0.5 eV": 108, "0.75 eV": 51, "1 eV": 38, "1.25 eV": 29, "1.5 eV": 20, "2 eV": 11, "3 eV": 4.0, "5 eV": 4.6}, "plasmonic_quality_−ε1/ε2_at_633_nm": 1.2, "colour_CIELAB": {"L*": 88, "a*": -2, "b*": 5, "C*": 5}, "sunlight_absorbed_by_an_opaque_piece_percent": 25, "daylight_through_a_10_nm_film_percent": 35, "width_of_hyperbolic_range_eV": 0.0, "absorption_of_a_small_sphere_in_water_um2_per_um3": {"400 to 700 nm": 30, "700 to 1350 nm": 3.5}, "mean_interband_ε2_from_800_to_2500_nm": 44}, "ground_state": {"method": "r²SCAN", "program": "dft", "energy_above_hull_meV_per_atom": 78, "magnetic_order": "none"}, "notes_on_the_results": {"notes": ["The free electrons' plasma energy is 5.11 eV (5.5 across c and 4.2 along c). The plasmon is given for light polarised across c, where the crystal conducts best. That polarisation's ε₁ first rises through zero at 4.86 eV, but with an ε₂ of 4.2 that is too damped to count as a plasmon. With such a loss a zero counts only if its width is under a fifth of its energy, and this one's width is more than that energy. The lowest zero that is sharp, or has little loss, is the plasmon at 11.49 eV.", "Up to 8 eV, the mean ε₂ of the transitions between bands has a local peak of 5.1 at 5.2 eV. For light polarised across c, the ε₂ of the transitions between bands is already over 1 at 0.3 eV, the lowest energy that is looked at, so no onset is given. A clear window, in which it stays under 1 just above the plasmon, is looked for only where the plasmon lies under 5 eV.", "At 633 nm, depending on the polarisation, it reflects 72% across c and 78% along c, a contrast of 6 points.", "Between 0.5 and 5 eV, a small sphere of it in water absorbs with its most prominent peak at 3.60 eV, where its cross-section for each volume is 91 μm² per μm³ and ε is −2.9 + 3.9i for the polarisation that absorbs most. The sphere's plasmon needs ε₁ near −3.5 and a small ε₂.", "From 3.93 eV to 4.85 eV, ε₁ is negative for one polarisation and positive for another, and that is the widest of several such stretches. But to count as hyperbolic it has to be larger in size than ε₂ in both, and no such range is 0.05 eV wide. Within that stretch it comes nearest at 4.10 eV, where ε is −0.92 + 3.7i across c and 0.81 + 3.1i along c."]}, "run_times": {"this_property": ["r²SCAN single point with independent-particle optics (10 atoms, 294 k-points, 147-point k-mesh for the optics, 138 bands, k·p interpolation between the k-points): 63 s on 4 vCPUs (AMD EPYC)."]}}